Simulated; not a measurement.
{"formula": "BaLaAlO4", "space_group": "P2_12_12_1", "property": "refractive index and optical absorption", "method": {"name": "r²SCAN by independent particles, moved to HSE06's gap, without excitons, local fields, phonons or spin–orbit coupling", "program": "dft", "known_error": "In our tests on 54 crystals with direct gaps over 1.2 eV, it missed the refractive index measured below the gap by 3% on average, while Abbe numbers were about a quarter too high, and absorption near the edge was often only half the measured."}, "notes": ["r²SCAN misplaces the f levels of La, so the transitions from or to them are unreliable.", "The onsets share the error of HSE06's gap. In our tests on 19 crystals other than halides to which it gave over 6 eV, HSE06 missed the measured gap, mostly an edge of absorption, by 0.65 eV on average, and was usually too narrow.", "Coordinates of k are in the reciprocal axes of the conventional cell.", "The remaining notes are on the crystal's structure and ground state.", "The gap in r²SCAN is typically 20 to 30% too narrow, by our tests."], "values": {"refractive_index_at_long_wavelengths": 1.9, "electronic_permittivity": 3.61, "refractive_index_at_589_nm": 1.93, "refractive_index_at_589_nm_by_polarisation": {"along a": 1.91, "along b": 1.95, "along c": 1.93}, "birefringence_at_long_wavelengths": 0.037, "birefringence_at_589_nm": 0.04, "abbe_number": 45, "onset_of_direct_absorption_at_1_per_μm_eV": 6.26, "onset_above_band_gap_eV": 0.19, "onset_of_direct_absorption_at_10_per_μm_eV": 6.5, "direct_absorption_at_589_nm_per_μm": 0, "efficiency_of_an_ideal_solar_cell_0.5_μm_thick_by_direct_absorption_percent": 0.0}, "structure": {"cell": {"a": 5.831, "b": 7.279, "c": 9.86}, "sites": [["Ba", "4a", 0.0126, 0.0859, 0.419], ["La", "4a", 0.0157, 0.2472, 0.8028], ["Al", "4a", 0.0174, 0.5271, 0.4161], ["O", "4a", 0.0053, 0.4154, 0.5753], ["O", "4a", 0.1177, 0.7496, 0.4492], ["O", "4a", 0.2414, 0.4359, 0.3159], ["O", "4a", 0.2409, 0.9874, 0.1726]], "relaxed_in": "r²SCAN", "starting_structure": "a calculated one from the Materials Project"}, "ground_state": {"method": "r²SCAN", "program": "dft", "energy_above_hull_meV_per_atom": 0, "magnetic_order": "none"}, "notes_on_the_results": {"notes": ["Every transition is moved up by 1.03 eV, which makes the least direct gap 6.08 eV, as in HSE06. That is also its band gap, to within 0.02 eV.", "The transition across r²SCAN's least direct gap, at a point near k = (0.13, 0, 0), is forbidden or nearly so: its Kane energy 2|p|²/m is under 0.01 eV. The first transition at that point whose mean Kane energy is 1 eV or more lies 0.61 eV higher.", "The polarisations' onsets lie close together: their spread, from where one reaches 1 per μm to where all do, is 0.04 eV.", "Up to 13 eV, the mean ε₂, smoothed, has a peak of 5.9 at 9.0 eV."]}, "run_times": {"this_property": ["HSE06 single point with band energies (28 atoms, 18 k-points, bands at 2 k-points): 38 s on 16 vCPUs (AMD EPYC).", "r²SCAN single point with independent-particle optics, 2 runs (28 atoms, 54 k-points): 72 s (1 k-point for the optics, 123 empty bands) and 18 min (156 empty bands) on 4 vCPUs (AMD EPYC).", "Together these used 86 vCPU-minutes."]}}